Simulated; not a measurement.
{"formula": "SrSnS2", "space_group": "P4/mmm", "property": "band gap under pressure", "method": {"name": "r²SCAN+rVV10, from cells of slightly less and more volume with the shape and atoms relaxed, at 0 K", "program": "dft", "known_error": "In our tests of r²SCAN on nine mostly stiff crystals without moments, the gap's dE/d ln V was on average 1.0 eV from the measured one and its dE/dP 7 meV per GPa, though a soft crystal's error per GPa can be many times that."}, "caution": "Some of these results are doubtful; see the notes after them.", "values": {"gap_slope_with_pressure_meV_per_GPa": null, "gap_slope_with_log_volume_eV": null, "least_direct_gap_slope_with_log_volume_eV": null, "hydrostatic_bulk_modulus_GPa": 57.7}, "structure": {"cell": {"a": 4.177, "c": 5.902}, "sites": [["Sr", "1a", 0, 0, 0], ["Sn", "1d", 0.5, 0.5, 0.5], ["S", "1b", 0, 0, 0.5], ["S", "1c", 0.5, 0.5, 0]], "relaxed_in": "r²SCAN+rVV10", "starting_structure": "a calculated one from the Open Quantum Materials Database"}, "ground_state": {"method": "r²SCAN+rVV10", "program": "dft", "energy_above_hull_meV_per_atom": 51, "band_gap_eV": 0.06, "band_gap_with_spin_orbit_eV": 0.0, "magnetic_order": "none"}, "notes_on_the_results": {"notes": ["With 1% less and more volume (steps of 0.01 in ln V), and the shape and atoms relaxed, the pressure changes by +0.59 and −0.57 GPa, which is a bulk modulus of 57.7 GPa. Each 1% of volume changes a by 0.33% and c by 0.33%.", "The r²SCAN+rVV10 gap falls under 0.05 eV, which counts as none, when squeezed, so no slope is given. From the squeezed cell to the stretched one, the conduction bands begin 0.020, 0.063 and 0.105 eV above the top of the valence bands.", "Spin–orbit coupling closes the gap in r²SCAN+rVV10, so these values, which leave it out, may be far off.", "The remaining notes are on the crystal's structure and ground state.", "The crystal lies 51 meV per atom above another structure of this formula, one built by analogy with a form of BaSnS₂, in space group P2_1/c.", "In r²SCAN+rVV10, a gap as narrow as this crystal's is often half the real one, or less."]}, "run_times": {"this_property": ["r²SCAN+rVV10 relaxation in a fixed cell, 5 runs (4 atoms, 392 k-points, 1 step): 7 to 12 s each on 4 vCPUs (Intel Xeon), summing to 46 s.", "r²SCAN+rVV10 single point with band energies, 2 runs (4 atoms, 216 k-points, bands at 140 k-points): 10 to 14 s each on 4 vCPUs (Intel Xeon).", "Together these used 4.7 vCPU-minutes."]}}